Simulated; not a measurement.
{"material": "amorphous Si₅₁Ge₂₅Sr₂₄ oxide", "family": "silicate glasses and oxynitrides", "design": {"base": "Si", "second": "Sr", "second_percent": 24, "third": "Ge", "third_percent": 25, "fourth": null, "fourth_percent": 0, "nitrogen": 0}, "nominal_atomic_percent": {"Ge": 9.06, "O": 63.77, "Si": 18.48, "Sr": 8.7}, "method": "One cell of this glass, which learned potentials quenched from the melt and DFT then relaxed. One cell's values scatter about the glass's. Springs kept the hot anions from pairing. So fast a quench leaves more disorder than a real glass has, and the composition may really crystallise or unmix. VASP then calculated the cells in r²SCAN+rVV10 at one k-point, without spin. A cell counts as relaxed if no force is over 0.15 eV/Å. A learned potential proposes how the ions follow a strain or a field, and directions in which it slides are pinned. That can leave one cell's modulus a fifth too high. The moduli are Voigt's averages, an upper bound. Neighbours are counted within 1.32 times the cation's usual distance to its three nearest anions, and their means are over the cations. The mean bond length averages each kind of bond's median. The formation energy is from the elements' crystals and molecules, whose runs had their own cutoff and k-meshes, with no correction. The electrons' responses are plain r²SCAN's. The spectrum is of independent electrons on a finer mesh, with the empty bands raised by HSE06's shift. Tauc's line is fitted where α is 30,000 to 200,000 per cm, and no gap is given where it ends well below the cells' lowest transitions. The index is at 633 nm, from ε∞ in a finite field, with that spectrum's dispersion.", "check_against_measurements": {"summary": "Against measurements on dense films and bulk glasses of oxides and oxynitrides, this method's mean error, and its root-mean-square error in a change, were: density 1% low and 5% (45 cases); Young's modulus 18% low and 21% (29 cases); index 1% high and 3% (34 cases); dielectric constant κ 3% low and 37% (76 cases); Tauc gap 13% low and 23% (31 cases, and 1 with no value). Over amorphous materials of all sorts, they were 1% high and 2% for 50 bond lengths, and 1% high and 13% for 53 coordination numbers. No formation energy or thermal conductivity was compared.", "properties": {"density": {"bar": "met", "least_change_taken_as_resolved": "12%"}, "Young's modulus": {"bar": "missed, with an error in a change of 21% (23% among films), against a bar of 11% and 64% for predicting no change", "least_change_taken_as_resolved": "26%"}, "refractive index": {"bar": "missed, with an error in a change of 4.1% among films, against a bar of 3.5% and 19% for predicting no change", "least_change_taken_as_resolved": "7%"}, "dielectric constant κ": {"bar": "missed, with an error in a change of 37% (45% among films), against a bar of 15% and 90% for predicting no change", "least_change_taken_as_resolved": "45%"}, "Tauc gap": {"bar": "missed, with an error in a change of 23%, against a bar of 9% and 39% for predicting no change", "least_change_taken_as_resolved": "26%"}, "mean bond length": {"bar": "missed, with an error in a change of 2.7% among films, against a bar of 2% and 22% for predicting no change", "least_change_taken_as_resolved": "4%"}, "mean coordination number": {"bar": "missed, with an error in a change of 13% (15% among films), against a bar of 10% and 69% for predicting no change", "least_change_taken_as_resolved": "17%"}}}, "atoms_in_the_cell": {"Ge": 9, "O": 63, "Si": 18, "Sr": 9}, "density_g_per_cm3": 3.138, "youngs_modulus_gpa": 59.133, "mean_coordination": 4.694, "mean_bond_length_angstrom": 1.975, "formation_energy_ev_per_atom": -2.744, "static_dielectric_constant": 5.918, "refractive_index": 1.568, "tauc_gap_ev": 5.525, "bulk_modulus_gpa": 40.542, "shear_modulus_gpa": 23.523, "electronic_dielectric_constant": 2.421, "hse06_gap_between_levels_at_gamma_ev": 4.795, "failures": [], "structure_from_the_learned_potential": {"cubic_cell_side_angstrom": 11.679, "positions_angstrom": {"Ge": [[7.305, 2.476, 2.094], [6.101, 6.196, 5.748], [7.997, 7.935, 9.873], [5.023, 0.921, 3.543], [2.523, 11.349, 2.345], [1.273, 9.007, 0.776], [7.896, 11.274, 3.459], [10.232, 3.178, 5.142], [2.844, 6.636, 5.442]], "O": [[6.852, 2.185, 0.426], [2.637, 6.377, 9.711], [9.409, 8.826, 10.281], [11.32, 4.565, 4.608], [8.876, 2.055, 5.807], [4.128, 5.812, 0.363], [6.83, 8.826, 8.877], [2.095, 5.649, 4.19], [3.047, 11.669, 6.853], [11.321, 9.439, 1.084], [0.028, 5.231, 8.281], [4.982, 9.939, 7.359], [6.12, 11.261, 3.55], [7.605, 4.207, 2.065], [1.657, 8.401, 2.621], [4.491, 1.43, 5.137], [6.628, 5.424, 4.193], [10.991, 6.352, 0.015], [8.814, 3.968, 4.311], [4.494, 6.654, 4.847], [11.083, 1.849, 4.214], [1.095, 9.189, 10.583], [3.022, 2.683, 7.0], [9.073, 2.658, 10.867], [6.816, 5.131, 8.882], [7.213, 1.279, 9.664], [8.663, 10.138, 2.495], [0.528, 10.595, 8.472], [2.404, 10.42, 0.902], [4.525, 7.6, 8.391], [7.722, 5.557, 6.47], [6.296, 7.805, 6.453], [7.09, 0.68, 7.04], [2.278, 7.519, 0.437], [0.488, 5.34, 2.165], [8.376, 1.26, 2.766], [2.808, 10.383, 3.773], [8.497, 11.244, 5.105], [8.821, 6.427, 2.921], [3.841, 0.817, 2.29], [9.186, 4.247, 8.196], [11.172, 3.662, 0.327], [3.133, 10.479, 9.22], [11.048, 3.101, 6.748], [1.096, 0.72, 2.579], [8.607, 0.126, 11.591], [9.677, 0.025, 7.432], [7.359, 7.116, 11.241], [4.45, 4.278, 9.397], [1.818, 1.267, 5.057], [6.102, 2.841, 7.858], [11.242, 2.962, 9.372], [0.275, 9.929, 4.482], [1.905, 8.395, 8.267], [5.223, 4.947, 6.747], [5.91, 2.409, 3.18], [2.228, 8.238, 5.203], [1.624, 4.989, 11.498], [1.541, 3.252, 3.329], [4.94, 0.584, 8.592], [11.235, 1.106, 11.241], [8.801, 6.815, 8.665], [2.662, 6.174, 7.115]], "Si": [[1.599, 9.224, 4.03], [8.61, 0.554, 6.4], [2.742, 6.17, 11.337], [8.103, 5.148, 3.402], [5.507, 4.325, 8.246], [0.144, 5.127, 0.578], [10.721, 2.555, 10.895], [10.784, 3.949, 8.119], [3.113, 1.44, 6.066], [1.662, 9.768, 9.192], [4.024, 11.069, 8.01], [7.972, 1.462, 11.089], [0.977, 1.821, 3.783], [2.975, 7.199, 8.363], [8.171, 5.482, 8.013], [0.862, 4.72, 3.601], [6.348, 1.305, 8.336], [5.701, 8.546, 7.763]], "Sr": [[6.694, 3.119, 5.488], [0.125, 11.381, 6.295], [11.249, 7.268, 9.51], [2.122, 3.901, 8.799], [3.695, 7.031, 2.43], [10.169, 11.061, 9.757], [9.339, 8.01, 1.248], [10.476, 11.635, 1.608], [6.274, 4.988, 11.353]]}}, "structure_relaxed_by_dft": {"cubic_cell_side_angstrom": 11.608, "positions_angstrom": {"Ge": [[7.266, 2.438, 2.082], [6.059, 6.176, 5.696], [7.969, 7.869, 9.802], [4.968, 0.905, 3.518], [2.532, 11.313, 2.276], [1.275, 8.947, 0.789], [7.792, 11.123, 3.42], [10.152, 3.119, 5.095], [2.802, 6.64, 5.411]], "O": [[6.775, 2.139, 0.417], [2.634, 6.327, 9.687], [9.384, 8.758, 10.218], [11.236, 4.527, 4.626], [8.798, 1.993, 5.736], [4.175, 5.819, 0.408], [6.796, 8.794, 8.838], [2.046, 5.67, 4.165], [2.983, 0.019, 6.826], [11.26, 9.385, 1.12], [0.046, 5.134, 8.225], [4.931, 9.898, 7.319], [6.01, 11.123, 3.476], [7.571, 4.17, 2.015], [1.69, 8.398, 2.636], [4.478, 1.424, 5.126], [6.569, 5.397, 4.134], [10.956, 6.311, 11.545], [8.737, 3.912, 4.261], [4.459, 6.667, 4.827], [11.003, 1.82, 4.128], [1.067, 9.114, 10.531], [2.997, 2.705, 6.965], [9.015, 2.619, 10.839], [6.782, 5.124, 8.827], [7.204, 1.23, 9.584], [8.553, 9.981, 2.456], [0.504, 10.533, 8.416], [2.433, 10.353, 0.851], [4.52, 7.541, 8.339], [7.675, 5.507, 6.401], [6.292, 7.791, 6.398], [6.986, 0.667, 6.967], [2.304, 7.484, 0.468], [0.379, 5.365, 2.173], [8.305, 1.188, 2.748], [2.876, 10.378, 3.729], [8.38, 11.103, 5.068], [8.78, 6.389, 2.895], [3.822, 0.887, 2.221], [9.129, 4.178, 8.128], [11.116, 3.632, 0.34], [3.091, 10.445, 9.202], [10.975, 2.973, 6.708], [1.103, 0.744, 2.497], [8.54, 0.082, 11.551], [9.564, 11.593, 7.396], [7.357, 7.022, 11.166], [4.428, 4.271, 9.384], [1.822, 1.301, 4.98], [6.065, 2.84, 7.834], [11.167, 2.873, 9.327], [0.326, 10.027, 4.434], [1.91, 8.345, 8.229], [5.174, 4.937, 6.711], [5.884, 2.386, 3.177], [2.218, 8.268, 5.222], [1.667, 4.936, 11.504], [1.508, 3.281, 3.257], [4.877, 0.608, 8.571], [11.174, 1.056, 11.231], [8.776, 6.771, 8.574], [2.627, 6.135, 7.08]], "Si": [[1.632, 9.253, 4.028], [8.508, 0.502, 6.345], [2.77, 6.129, 11.318], [8.048, 5.111, 3.362], [5.463, 4.323, 8.208], [0.152, 5.102, 0.578], [10.663, 2.506, 10.866], [10.725, 3.853, 8.064], [3.084, 1.463, 6.025], [1.635, 9.711, 9.151], [3.97, 11.022, 7.977], [7.911, 1.418, 11.031], [0.972, 1.836, 3.704], [2.969, 7.138, 8.332], [8.136, 5.432, 7.94], [0.822, 4.738, 3.587], [6.295, 1.299, 8.286], [5.678, 8.514, 7.71]], "Sr": [[6.629, 3.099, 5.462], [0.107, 11.435, 6.284], [11.201, 7.222, 9.368], [2.116, 3.841, 8.822], [3.846, 7.194, 2.416], [10.094, 10.982, 9.709], [9.323, 7.924, 1.204], [10.403, 11.531, 1.673], [6.264, 4.902, 11.303]]}}, "run_times": ["melt and quench on the learned potential PET-MAD-S 1.6 (with VASP's single points, to correct its pressure), 6 runs (97 to 102 atoms): 9,012 to 10,513 s each on 4 vCPUs (AMD EPYC).", "r²SCAN+rVV10 relaxation in VASP, 6 runs (97 to 102 atoms): 497 to 3,884 s each on 16 vCPUs (AMD EPYC, Intel Xeon).", "r²SCAN response to a field in VASP, 4 runs (97 to 102 atoms): 1,805 to 3,450 s each on 16 vCPUs (AMD EPYC).", "r²SCAN+rVV10 force constants in VASP, 4 runs (97 to 102 atoms): 1,348 to 2,225 s each on 16 vCPUs (AMD EPYC, Intel Xeon).", "r²SCAN+rVV10 elastic constants in VASP, 6 runs (97 to 102 atoms): 1,607 to 2,776 s each on 16 vCPUs (AMD EPYC, Intel Xeon).", "HSE06 levels in VASP, 4 runs (97 to 102 atoms): 218 to 269 s each on 16 vCPUs (AMD EPYC, Intel Xeon).", "r²SCAN optical spectrum in VASP, 4 runs (97 to 102 atoms): 637 to 1,315 s each on 16 vCPUs (AMD EPYC)."]}